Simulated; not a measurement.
{"reaction": "ScCl2(OEt) → ScCl2 + OEt", "what": "Loss of OEt from dichloro(ethoxo)scandium as a radical, in the gas", "ligands": {"OEt": "ethoxo"}, "about": "Each species is calculated as one uncharged molecule in vacuum, in its lowest form found, whatever its form in a real solid, liquid or vapour. Molecules are chosen to fill series, and some have never been made.", "series": ["Loss of OEt from MCl2(OEt) as a radical, in the gas", "Loss of X from ScCl2X as a radical, in the gas", "Loss of OEt from Sc(OEt)Z2 as a radical, in the gas"], "method": {"program": "The DFT code, in Gaussian basis sets, with all electrons and scalar relativity (X2C).", "structures": "Shapes, conformers and spins were searched with the learned potential OrbMol-v2. The lowest few of each spin were then relaxed in PBE0-D3(BJ), which also gave the harmonic vibrations. That used x2c-TZVPPall on C and H, and the energies' basis on other atoms.", "energies": "Single points on those structures, each with a search for lower electronic states, in x2c-TZVPPall (quadruple zeta from K on) with added diffuse functions, and with no counterpoise correction. Open shells are unrestricted, and so is a singlet where that lowers it. Each species has the spin that is lowest in ωB97M-V, which is the main method. ωB97M(2) is a double hybrid. Its second-order term can fail badly for a partly filled d shell, above all in the first row.", "CCSD(T)": "On restricted Hartree–Fock orbitals, in x2c-TZVPPall, plus MP2's change on going to x2c-QZVPPall with added diffuse functions. Hf to Hg instead have cc-pwCVTZ-PP and cc-pwCVQZ-PP, with core potentials. The valence is correlated, with any shells just under it, and the rest is frozen. It isn't extrapolated to a complete basis.", "thermal_terms": "An ideal gas at 1 bar, of rigid rotors with PBE0-D3(BJ)'s unscaled harmonic vibrations. The entropy of modes under about 100 cm⁻¹ is damped by Grimme's formula. Only one conformer counts, so entropies and free energies of floppy molecules are rough. All the methods share these terms, and the spin–orbit shift.", "charges_and_bond_orders": "Intrinsic charges and spin populations come from the DFT code's own form of intrinsic atomic orbitals, and bond orders are Wiberg–Mayer indices in similar orbitals.", "spin_orbit_coupling": "Only degenerate radicals' first-order lowering is counted, from their PBE0 orbitals, or for a free atom from the DFT code's built-in PBE atom."}, "check_against_measurements": "This reaction counts as unchecked, as the check had too few cases like it. On 30 measured transition metals' bond enthalpies (nearly all to F, Cl or methyl, and none of them to Zr or Hf), ωB97M-V is off by a mean of 18 kJ/mol (4.8%), and passes the marks that were set beforehand.", "check_of_the_search": "Of 139 random reactions that were searched again, with 2.5 times the effort and other random starts, 0 of 263 species and 2 of 32 saddles came out over 4 kJ/mol lower. The largest fall in a barrier was 41 kJ/mol (13%). The reaction enthalpies moved by a mean of 0.1 kJ/mol (0.04%). That leaves out 1 whose repeat hadn't ended.", "doubts": ["Some of these results are doubtful; see the notes after them."], "products_less_reactants": {"enthalpy_at_298_K_kJ_per_mol": {"ωB97M-V": 476.3, "PBE0-D3(BJ)": 468.1, "r²SCAN-D4": 471.9, "ωB97M(2)": 492.7, "CCSD(T)": 506.2}, "agreement": "The 5 values agree on its sign. They span 38 kJ/mol, or 8% of ωB97M-V's.", "its_parts_kJ_per_mol": {"ωB97M-V electronic energy": 491.1, "spin–orbit shift": 0.0, "PBE0-D3(BJ) zero-point energy": -15.9, "heating to 298 K": 1.1}, "PBE0-D3(BJ)_entropy_at_298_K_J_per_mol_K": 164, "ωB97M-V_Gibbs_energy_at_1_bar_kJ_per_mol": {"298 K": 427, "500 K": 392, "700 K": 356}, "D3(BJ)_dispersion's_part_of_PBE0's_value_kJ_per_mol": 7.6}, "the_broken_bond_in_PBE0-D3(BJ)": {"ligand": "OEt", "distances_Å": {"Sc–O": 1.816}, "bond_order": 1.07, "relaxed_force_constant_N_per_m": 414, "ligand's_intrinsic_charge_e": -0.34, "ligand's_Bader_charge_e": -0.61, "electronic_energy_to_part_the_unrelaxed_fragments_kJ_per_mol": 491, "their_relaxation_afterwards_kJ_per_mol": {"the rest": -3, "the ligand": -6}}, "ceilings_on_the_rate": {"method": "A rough ceiling, as no path was searched: the equilibrium constant, times the rate at which the two products would rejoin if every collision of hard spheres 5 Å across did so, and at most kT/h. A barrier to rejoining, a change of spin or the need to line up makes the real rate lower, perhaps by powers of ten. It's the forward rate alone, in the high-pressure limit, so a small molecule at a reactor's pressure can be far slower, and a surface far faster. The rates aren't checked against measurements, and an error of 10 kJ/mol changes one 8-fold at 300 °C. The methods share their entropies, whose error can be tenfold too, and isn't in the spread.", "200 °C": {"log10_of_the_rate_per_s": {"ωB97M-V": -33.9, "PBE0-D3(BJ)": -33.0, "r²SCAN-D4": -33.5, "ωB97M(2)": -35.8, "CCSD(T)": -37.3}, "spread_across_methods_in_powers_of_ten": 4.2, "in_ωB97M-V": {"set_by": "the products' parting", "ΔH_kJ_per_mol": 475, "log10_of_the_prefactor_of_exp(−ΔH/RT)_per_s": 18.5}}, "300 °C": {"log10_of_the_rate_per_s": {"ωB97M-V": -24.7, "PBE0-D3(BJ)": -24.0, "r²SCAN-D4": -24.3, "ωB97M(2)": -26.2, "CCSD(T)": -27.5}, "spread_across_methods_in_powers_of_ten": 3.5, "in_ωB97M-V": {"set_by": "the products' parting", "ΔH_kJ_per_mol": 474, "log10_of_the_prefactor_of_exp(−ΔH/RT)_per_s": 18.5}}, "400 °C": {"log10_of_the_rate_per_s": {"ωB97M-V": -18.3, "PBE0-D3(BJ)": -17.6, "r²SCAN-D4": -17.9, "ωB97M(2)": -19.5, "CCSD(T)": -20.6}, "spread_across_methods_in_powers_of_ten": 3.0, "in_ωB97M-V": {"set_by": "the products' parting", "ΔH_kJ_per_mol": 473, "log10_of_the_prefactor_of_exp(−ΔH/RT)_per_s": 18.5}}}, "species": [{"species": "ScCl2(OEt)", "name": "dichloro(ethoxo)scandium", "formula": "C2H5Cl2OSc", "spin": "singlet", "starts_relaxed": {"by the learned potential": 32, "by DFT, until clearly higher": 2}, "in_PBE0-D3(BJ)": {"bonds_to_the_centre": [{"ligand": "Cl", "count": 2, "distances_Å": {"Sc–Cl": 2.304}, "bond_order": 0.84, "relaxed_force_constant_N_per_m": 198, "ligand's_intrinsic_charge_e": -0.51}, {"ligand": "OEt", "count": 1, "distances_Å": {"Sc–O": 1.816}, "bond_order": 1.07, "relaxed_force_constant_N_per_m": 414, "ligand's_intrinsic_charge_e": -0.34}], "angles_degrees": {"Cl–Sc–Cl": [123], "Cl–Sc–O": [118]}, "centre's_charge_e": {"intrinsic": 1.36, "Bader": 2.04}, "dipole_moment_D": 3.56, "highest_filled_level_eV": -8.49, "orbital_gap_eV": 6.03, "zero_point_energy_kJ_per_mol": 190.3, "entropy_at_298_K_J_per_mol_K": 415, "strongest_harmonic_infrared_bands_[cm⁻¹,km/mol]": [[465, 204], [600, 110], [1204, 545], [3026, 60], [3133, 50]], "atoms_Å": "Sc 0.000 0.000 0.000; Cl 0.533 -0.211 2.232; Cl 1.440 0.884 -1.566; C -2.663 -2.174 -2.032; C -2.855 -1.056 -1.033; O -1.626 -0.582 -0.560; H -2.143 -3.017 -1.573; H -2.080 -1.830 -2.888; H -3.630 -2.528 -2.395; H -3.451 -1.402 -0.182; H -3.396 -0.224 -1.496"}}, {"species": "ScCl2", "name": "scandium dichloride", "formula": "Cl2Sc", "spin": "doublet", "⟨S²⟩_in_ωB97M-V": 0.751, "starts_relaxed": {"by the learned potential": 8, "by DFT, until clearly higher": 3}, "in_PBE0-D3(BJ)": {"bonds_to_the_centre": [{"ligand": "Cl", "count": 2, "distances_Å": {"Sc–Cl": 2.284}, "bond_order": 0.89, "relaxed_force_constant_N_per_m": 189, "ligand's_intrinsic_charge_e": -0.49}], "angles_degrees": {"Cl–Sc–Cl": [135]}, "centre's_charge_e": {"intrinsic": 0.98, "Bader": 1.46}, "centre's_intrinsic_spin_population": 1.03, "dipole_moment_D": 3.52, "highest_filled_level_eV": -5.46, "orbital_gap_eV": 2.85, "zero_point_energy_kJ_per_mol": 5.2, "entropy_at_298_K_J_per_mol_K": 300, "strongest_harmonic_infrared_bands_[cm⁻¹,km/mol]": [[350, 75], [462, 177]], "atoms_Å": "Sc 0.000 0.000 0.000; Cl 2.242 -0.283 -0.335; Cl -1.872 -0.150 -1.300"}}, {"species": "OEt", "name": "ethoxyl radical", "formula": "C2H5O", "smiles": "CC[O]", "spin": "doublet", "⟨S²⟩_in_ωB97M-V": 0.754}], "notes_on_the_results": {"doubts": ["ωB97M-V's reaction energy is 30 kJ/mol below CCSD(T)'s 521 (both electronic), so the main value is unsure."]}, "run_times": ["search over shapes, conformers and spins, with the learned potential OrbMol-v2, 3 runs (3 to 11 atoms): 13 to 42 s each on 4 vCPUs (AMD EPYC).", "PBE0-D3(BJ) relaxations and vibrations, in the DFT code, 3 runs (3 to 11 atoms): 45 to 293 s each on 4 vCPUs (AMD EPYC).", "single points in four functionals, with PBE0's charges and bond orders, in the DFT code, 3 runs (3 to 11 atoms): 31 to 119 s each on 4 vCPUs (AMD EPYC).", "CCSD(T) in a triple-zeta basis, and MP2 in a quadruple-zeta one, in the DFT code (11 atoms): 69 s on 16 vCPUs (AMD EPYC).", "CCSD(T) in a triple-zeta basis, and MP2 in a quadruple-zeta one, in the DFT code (3 atoms): 61 s on 4 vCPUs (AMD EPYC).", "CCSD(T) in a triple-zeta basis, and MP2 in a quadruple-zeta one, in the DFT code (8 atoms): 27 s on 8 vCPUs (AMD EPYC).", "PBE0-D3(BJ) single points of the two unrelaxed fragments, in the DFT code (3 atoms): 14 s on 4 vCPUs (AMD EPYC)."]}